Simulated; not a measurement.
{"formula": "Tl3YSc2Se6", "space_group": "C2/m", "property": "relaxed structure and formation energy", "method": {"name": "r²SCAN+rVV10", "program": "our DFT code"}, "notes": ["A learned potential took the relaxation's first steps, and DFT finished it. No distortion of lower symmetry was looked for, except any that an order of spins or orbitals brings, so the crystal may be unstable against one.", "The values with spin–orbit coupling rest on a further run, with no atom moved. All the others leave it out. In our tests on six compounds, our DFT code and VASP differed by 0.01 eV per atom on average in the coupling's effect on the formation energy.", "The hull is built from a list of measured and predicted phases of these elements, in the same method. Most of those were relaxed by a learned potential and then loosely by DFT, which in a few left the potential's cell as it was.", "In our tests the cohesive energies of 22 transition metals missed by 0.4 eV per atom on average, and a compound carries its elements' errors in proportion.", "Without spin–orbit coupling, which lowers free atoms of Tl, Pb, Bi and Po, the cohesive energy is too high.", "A label such as Tl1 counts that element's sites, in the structure's order.", "Our list of phases has no other structure of this formula, so none was compared.", "Without spin–orbit coupling, a narrow gap in r²SCAN+rVV10 of a compound of Sb, Te, Hg or Tl can be too wide as well as too narrow."], "structure": {"cell": {"a": 6.935, "b": 12.003, "c": 8.012, "beta": 106.75}, "sites": [["Tl", "2a", 0, 0, 0], ["Tl", "4g", 0, 0.3374, 0], ["Y", "2d", 0, 0.5, 0.5], ["Sc", "4h", 0, 0.1669, 0.5], ["Se", "4i", 0.2193, 0, 0.6968], ["Se", "8j", 0.24, 0.3268, 0.7005]], "relaxed_in": "r²SCAN+rVV10", "before_relaxation": {"source": "a calculated one from the Alexandria database", "space_group": "C2/m", "cell": {"a": 7.017, "b": 12.145, "c": 8.088, "beta": 106.8}, "sites": [["Tl", "2a", 0, 0, 0], ["Tl", "4g", 0, 0.3371, 0], ["Y", "2d", 0, 0.5, 0.5], ["Sc", "4h", 0, 0.1669, 0.5], ["Se", "4i", 0.2188, 0, 0.6957], ["Se", "8j", 0.2395, 0.3268, 0.6989]]}}, "values": {"formation_energy_eV_per_atom": -1.502, "energy_above_hull_meV_per_atom": 6, "cohesive_energy_eV_per_atom": 4.51, "band_gap_eV": 1.0, "gap_is_direct": false, "least_direct_gap_eV": 1.44, "density_g_per_cm3": 6.58, "volume_Å3_per_atom": 26.61, "magnetic_order": "none", "formation_energy_with_spin_orbit_eV_per_atom": -1.464, "band_gap_with_spin_orbit_eV": 0.92, "least_direct_gap_with_spin_orbit_eV": 1.25, "dimensions_of_bonding": 3, "is_polar": false, "nearest_neighbours_Å": {"Sc–Se": 2.73, "Y–Se": 2.84, "Tl–Se": 3.22}, "neighbours": {"Tl1": "6 Se (2 at 3.22 and 4 at 3.29 Å) [TlSe₆ octahedron, angles 74 to 106°]", "Tl2": "6 Se (2 at 3.22, 2 at 3.28 and 2 at 3.29 Å) [TlSe₆ octahedron, angles 74 to 107°]", "Y": "6 Se (2 at 2.84 and 4 at 2.85 Å) [YSe₆ octahedron, angles 86 to 94°]", "Sc": "6 Se (2 at 2.73 and 4 at 2.74 Å) [ScSe₆ octahedron, angles 85 to 92°]", "Se1": "2 Sc at 2.73 Å, 1 Y at 2.84 Å and 3 Tl (1 at 3.22 and 2 at 3.28 Å)", "Se2": "2 Sc at 2.74 Å, 1 Y at 2.85 Å and 3 Tl (1 at 3.22 and 2 at 3.29 Å)"}, "shortest_distances_of_other_pairs_Å": {"Tl–Tl": 3.9, "Y–Sc": 4.0}, "lowest_mixture_of_other_formulas": [{"formula": "TlScSe2", "space_group": "R-3m", "share_of_atoms": 0.667, "formation_energy_eV_per_atom": -1.457, "structure_is_from": "the Materials Project"}, {"formula": "TlYSe2", "space_group": "R-3m", "share_of_atoms": 0.333, "formation_energy_eV_per_atom": -1.608, "structure_is_from": "the Materials Project"}], "energy_above_that_mixture_meV_per_atom": 6}, "notes_on_the_results": {"notes": ["Through its 6 Se, each Tl shares edges with 6 Tl, 2 Y and 4 Sc, and corners with 2 Y and 4 Sc. Through its 6 Se, Y shares edges with 6 Tl and 6 Sc, and corners with 6 Tl. Through its 6 Se, Sc shares edges with 6 Tl, 3 Y and 3 Sc, and corners with 6 Tl.", "The formation energy is relative to hcp Tl, hcp Y (ferromagnetic in r²SCAN+rVV10, unlike the real metal; the moments lower that metal by about 40 meV per Y atom), hcp Sc (ferromagnetic in r²SCAN+rVV10, unlike the real metal; the moments lower that metal by about 40 meV per Sc atom) and trigonal Se.", "No moments survive from a start with parallel spins.", "The band gap is indirect, from the zone-boundary point k = (0, 0, 0.5) to the zone-boundary point k = (0, 1, 0.5). The least direct gap lies at the zone-boundary point k = (0, 0, 0.5). Here k is in the reciprocal axes of the conventional cell."], "on_the_method": {"known_error": "On compounds with a large volume per atom in our tests, it missed measured formation enthalpies by 0.06 eV per atom and volumes by 1.7% on average. Its competing phases and elements may have used any of our builds. Put on one zero, their energies agreed within 0.13 meV per atom in nine of ten, but about one magnetic run in fifty ended in another state."}}, "run_times": {"relaxation_and_ground_state": ["The learned potential PET-MAD, first guess at the structure, which DFT may not use (12 atoms): 20 s on 4 vCPUs (Intel Xeon).", "Our DFT code, r²SCAN+rVV10 single point, 2 runs (12 atoms): 11 s (3×3×3 k-mesh) and 26 s (30 k-points, spin-polarised) on 4 vCPUs (Intel Xeon).", "Our DFT code, r²SCAN+rVV10 relaxation, 2 runs (12 atoms): 9 s (108 k-points, 3 steps) and 23 s (30 k-points, 6 steps) on 16 vCPUs.", "Our DFT code, r²SCAN+rVV10 single point with band energies, 2 runs (12 atoms, 30 k-points): 9 s (bands at 31 k-points) and 13 s (bands at 77 k-points) on 16 vCPUs (Intel Xeon).", "Our DFT code, r²SCAN+rVV10 single point with band energies (12 atoms, 30 k-points, bands at 10 k-points): 15 s on 4 vCPUs (Intel Xeon).", "Our DFT code, r²SCAN+rVV10+SOC single point with band energies (12 atoms, 3×3×3 k-mesh, bands at 11 k-points): 10 s on 16 vCPUs (Intel Xeon).", "Together these used 22 vCPU-minutes."]}}